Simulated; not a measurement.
{"formula": "BaEuFe2O5", "space_group": "P4/mmm", "property": "phonon spectrum", "method": {"name": "harmonic phonons by finite displacements in r²SCAN+U", "program": "Our DFT code for the forces and phonopy 4.13 for the interpolation, with our own scripts for the force constants and sums", "known_error": "In our tests of r²SCAN, 11 of 136 crystals with a measured structure had an imaginary mode, and in 7 crystals whose lowest mode was at 20i to 73i cm⁻¹, VASP's lay within 9 cm⁻¹ of it."}, "notes": ["The force constants are from frozen waves at 6 distinct wavevectors, on a superlattice that is at least 7 Å across.", "Its magnetic state has less symmetry than its space group, as has any distortion that comes with it, which can split modes, and where it makes two kinds of one named point, the softer is listed.", "The electrons are smeared by 0.15 eV, which weakens any anomaly that comes from the Fermi surface.", "The zone's boundary is listed only where a wave doubles the cell.", "r²SCAN can invent an imaginary mode in a magnetic metal: in our test it gave a stable ferromagnet (hcp Co) a large one, in two programs.", "The k-points can move a metal's low modes far: in our tests a denser mesh raised one by half in one metal, and made a large imaginary one real in another.", "The dispersion's lines are in the reciprocal axes of the conventional cell, and run from Γ up to the wave that doubles the primitive cell. A point with * is interpolated, which is least sure for the lowest branches, and can make a real mode imaginary. On a superlattice under 10 Å across, a low mode with * can be off by half or more, as one was in our test of HfVGe. The moments make some equivalent directions unlike. Each line is only one of those, and its indices don't say which.", "A negative frequency is an imaginary one.", "The remaining notes are on the crystal's structure and ground state.", "r²SCAN can make the volume of a compound of divalent Eu 5% too small. It also binds trivalent Eu too weakly, by about 0.6 eV for each Eu atom beyond its usual error, in our test against measurement.", "r²SCAN+U can choose the wrong magnetic order, or give one to a crystal that really has none."], "caution": "Some of these results are doubtful; see the notes after them.", "structure": {"cell": {"a": 3.954, "c": 7.569}, "sites": [["Ba", "1a", 0, 0, 0], ["Eu", "1b", 0, 0, 0.5], ["Fe", "2h", 0.5, 0.5, 0.2594], ["O", "1c", 0.5, 0.5, 0], ["O", "4i", 0, 0.5, 0.2984]], "relaxed_in": "r²SCAN+U (U = 2.5 eV on Fe)", "starting_structure": "a calculated one from the Materials Project"}, "values": {"has_imaginary_modes": null, "most_imaginary_frequency_cm-1": null, "most_imaginary_at": null, "highest_frequency_cm-1": null, "optical_frequencies_at_gamma_cm-1": null, "frequencies_at_zone_boundary_cm-1": null, "dispersion_cm-1": null, "density_of_states": null, "mean_frequency_cm-1": null, "zero_point_energy_meV_per_atom": null, "vibrational_entropy_J_per_K_mol_atoms": null, "isochoric_heat_capacity_J_per_K_mol_atoms": null}, "ground_state": {"method": "r²SCAN+U", "program": "our DFT code", "energy_above_hull_meV_per_atom": 0, "magnetic_order": "antiferromagnetic"}, "notes_on_the_results": {"notes": ["The imaginary modes weren't calculated again with more k-points, although too few can make one where the bands are steep.", "There are imaginary modes at 5 of the 6 wavevectors that were calculated. The lowest calculated mode is 1394i cm⁻¹ at A. It has 69% of its kinetic energy on O and 31% on Fe. O moves furthest. So the crystal, as calculated, would distort at 0 K. But the noise in the force constants is put at 7.45 eV/Å², far above the usual. With a Hubbard U that can mean that the slightest shifts rearrange the electrons, so that the forces aren't proportional to them. The size of that frequency then means little.", "The sums over the modes don't count as values, since they need every mode to be real. With every imaginary mode, which is 6.0% of all, taken as a real one of the same size, the sums over the zone give a mean frequency of 292 cm⁻¹, a zero-point energy of 54.3 meV per atom, and at 298 K an entropy of 23.8 and a heat capacity of 20.7 J/(K·mol of atoms).", "With a Hubbard U, so large an imaginary mode, beside unusually noisy force constants, probably means that the electrons' calculated state is itself unstable, or nearly so, to an order of charges or orbitals that its cell or symmetry leaves out. It then doesn't show that the real crystal distorts. So none of its frequencies counts as a value.", "It's calculated as a metal, without LO–TO splitting, so if the real crystal has a gap, the top of each band of modes may be too low.", "The forces are those of its calculated antiferromagnetic order at 0 K.", "The remaining notes are on the crystal's structure and ground state.", "The lowest calculated mixture of competing phases rests on the fitted energy of Fe, with which that metal's compounds are usually off by 0.1 eV for each of its atoms, and seldom by over 0.3. Alloys and other metal-rich compounds of Fe are left out in r²SCAN+U, and one of them might lower the mixture.", "Its Eu has a moment of about 6 μB, which marks it as trivalent, or nearly so. The real trivalent ion has no moment in its ground state, since its orbital moment, which is left out here, cancels its spin. r²SCAN+U also puts its one empty majority-spin 4f level at or just above the Fermi level, which closes any real gap or makes it far too narrow.", "r²SCAN puts europium's filled 4f states too high, which often closes a gap. In that functional the crystal's electrons nearly fill whole bands, so the real one may well be a semiconductor."]}, "run_times": {"this_property": ["Our DFT code, r²SCAN+U single point, 45 runs (spin-polarised): from 21 s (18 atoms, 256 k-points) to 8.6 min (36 atoms, 128 k-points) on 16 vCPUs (AMD EPYC), summing to 1.9 h.", "phonopy, phonon spectrum and thermal properties from given force constants (9 atoms): 2 s on 4 vCPUs (AMD EPYC).", "phonopy, phonon density of states from given force constants (9 atoms): 2 s on 4 vCPUs (AMD EPYC).", "phonopy, phonon dispersion from given force constants (9 atoms): 2 s on 4 vCPUs (AMD EPYC).", "Together these used 30 vCPU-hours."]}}